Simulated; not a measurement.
{"formula": "Mg3(PO4)2", "space_group": "P2_1/c", "property": "relaxed structure and ground state", "method": {"name": "rVV10", "program": "VASP 6.6.1", "in_general": "The crystal is relaxed with density functional theory in VASP, a plane-wave PAW code, using rVV10, a nonlocal van der Waals functional, with spin. DFT starts from a learned potential's guess (PET-MAD or PET-OMat) where that lies near the starting structure, and from the starting structure too where the guess goes far. A few collinear magnetic orders are tried wherever a moment survives, and the relaxation keeps the starting symmetry unless such an order lowers it. All this is at 0 K, for perfectly ordered crystals, without zero-point energy, spin–orbit coupling or a Hubbard U. VASP gives the energies, forces and stresses, and our own optimiser moves the atoms and the cell, with the stress corrected for the finite cutoff."}, "values": {"volume_Å3_per_atom": 12.46, "density_g_per_cm3": 2.69, "formation_energy_eV_per_atom": -2.738, "band_gap_eV": 4.8, "least_direct_gap_eV": 4.84, "magnetic_order": "none"}, "structure": {"cell": {"a": 5.128, "b": 8.283, "c": 8.905, "beta": 121.08}, "sites": [["Mg", "2a", 0, 0, 0], ["Mg", "4e", 0.0119, 0.1427, 0.6082], ["P", "4e", 0.3391, 0.6951, 0.3022], ["O", "4e", 0.1846, 0.6346, 0.7406], ["O", "4e", 0.1936, 0.5748, 0.145], ["O", "4e", 0.2638, 0.6447, 0.444], ["O", "4e", 0.3132, 0.1986, 0.1223]], "relaxed_in": "rVV10", "starting_structure": "a measured one from the Crystallography Open Database", "before_relaxation": {"space_group": "P2_1/c", "cell": {"a": 5.071, "b": 8.282, "c": 8.832, "beta": 120.93}, "sites": [["Mg", "2a", 0, 0, 0], ["Mg", "4e", 0.0175, 0.1432, 0.6095], ["P", "4e", 0.3359, 0.6946, 0.3004], ["O", "4e", 0.1878, 0.6371, 0.7408], ["O", "4e", 0.1914, 0.5759, 0.1455], ["O", "4e", 0.2599, 0.6446, 0.4411], ["O", "4e", 0.3226, 0.1995, 0.1262]]}}, "measured": ["Measured at 296 K: a = 5.071 Å, b = 8.282 Å, c = 8.832 Å and β = 120.93° (Hong et al., Acta Crystallographica C, 2010; COD 2017953). The relaxed volume is 1.8% larger. In the measured cell, the relaxed fractional coordinates put every atom within 0.05 Å of its measured place."], "notes_on_the_results": {"notes": ["Relaxed Mg₃(PO₄)₂: space group P2_1/c, 26 atoms in the primitive cell, 12.46 Å³ per atom, 2.69 g/cm³", "Neighbours: Mg1 has 6 O (2 at 2.05, 2 at 2.15 and 2 at 2.16 Å) [MgO₆ octahedron, angles 81 to 99°]. Mg2 has 5 O at 1.98 to 2.15 Å. P has 4 O (1 at 1.55, 2 at 1.56 and 1 at 1.57 Å). O1, O2, O3 and O4 have 1 P at 1.55 to 1.57 Å and 2 Mg at 1.98 to 2.16 Å. The shortest Mg–Mg distance is 3.01 Å.", "Formation energy: −2.738 eV per atom, from hcp Mg (space group P6_3/mmc), black P (space group Cmce; measured enthalpies usually start from red P or else from white P, which lies higher) and O₂ molecules.", "Magnetism: no moments survive from a start with parallel spins.", "Band gap (rVV10): 4.80 eV, indirect, from a point near k = (0, 0, 0.35) to Γ. At their nearest, the two edges' k-points lie 0.29 Å⁻¹ apart. The least direct gap is 4.84 eV, at Γ. Here k is in the reciprocal axes of the conventional cell."]}, "run_times": {"this_calculation": ["VASP, rVV10 single point, 2 runs (26 atoms): 88 s (16 k-points, spin-polarised, light settings) and 1.9 min (60 k-points) on 32 vCPUs (AMD EPYC).", "The learned potential PET-OMat, finite-difference Hessian to precondition DFT's relaxation (26 atoms): 11 s on 4 vCPUs (AMD EPYC).", "VASP, rVV10 relaxation (26 atoms, 16 k-points, 3 steps): 3.3 min on 32 vCPUs (AMD EPYC).", "VASP, rVV10 single point with band energies (26 atoms, 36 k-points, bands at 106 k-points): 5.2 min on 32 vCPUs (AMD EPYC).", "Together these used 6.4 vCPU-hours."]}}